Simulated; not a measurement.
{"formula": "Fe(SO4)(OH)", "space_group": "C2/c", "property": "dielectric response", "method": {"name": "r²SCAN+U (U = 2.5 eV on Fe) finite displacements for the vibrations and the Born charges, by forces and Berry phases, and HSE06 perturbation theory for the electronic permittivity, at 0 K, in its magnetic order", "program": "dft", "known_error": "In our tests of this method on magnetic insulators in which HSE06 gave a value, most of them with a U, the electronic permittivity was typically 5% from the measured one (12 crystals, whose mean errors reached 10%), and the static one typically 7% (15, many measured at room temperature, whose mean errors reached 21%), but no tested crystal was molecular or hydrogen-bonded."}, "notes": ["Perturbation theory here doesn't take r²SCAN with spin, so the electronic permittivity is HSE06's, on the same structure.", "Harmonic stretches of bonds to H lie several per cent above the real ones.", "The indices and the reflectance, at normal incidence, hold well below the gap and above the vibrations, and the polarisability is by Clausius and Mossotti's relation. A single permittivity is a mean over directions, and the single index and the reflectance follow from the mean electronic permittivity. The principal indices are listed lowest first, and the birefringence is their spread.", "Tensors have x along a and y in the plane of a and b, and a Born tensor is that of the atom at its site's listed position, with a row for each direction of the field. An element's sites are numbered in the structure's order.", "The listed frequencies are harmonic, at Γ and transverse, with each degenerate set given once, and a negative one is imaginary. Stability away from Γ wasn't calculated.", "The remaining notes are on the crystal's structure and ground state.", "In our tests on oxides, the gap in r²SCAN with a U missed measured ones by 0.5 eV on average, and was about as often too wide as too narrow.", "r²SCAN+U can choose the wrong magnetic order, or give one to a crystal that really has none."], "caution": "Some of these results are doubtful; see the notes after them.", "structure": {"cell": {"a": 7.431, "b": 7.178, "c": 7.372, "beta": 119.78}, "sites": [["Fe", "4a", 0, 0, 0], ["H", "4e", 0, 0.2289, 0.25], ["S", "4e", 0, 0.6166, 0.25], ["O", "4e", 0, 0.0938, 0.25], ["O", "8f", 0.0026, 0.2657, 0.9159], ["O", "8f", 0.1818, 0.4929, 0.3398]], "relaxed_in": "r²SCAN+U (U = 2.5 eV on Fe)", "starting_structure": "a calculated one from the Open Quantum Materials Database"}, "values": {"static_permittivity": null, "electronic_permittivity": 3.3, "ionic_permittivity": null, "refractive_index": 1.82, "principal_refractive_indices": [1.782, 1.788, 1.877], "birefringence": 0.095, "reflectance_below_the_gap": 0.084, "electronic_polarisability_Å3_per_formula_unit": 8.84, "static_permittivity_tensor": null, "electronic_permittivity_tensor": [[3.26, 0, -0.15], [0, 3.2, 0], [-0.15, 0, 3.44]], "born_charges_e": [{"site": "Fe", "mean": 4.09, "tensor": [[4.18, 0.25, -0.21], [0.82, 3.62, 0.27], [-0.24, -0.35, 4.46]]}, {"site": "H", "mean": 0.53, "tensor": [[0.41, 0, 0.02], [0, 0.81, 0], [0.02, 0, 0.37]]}, {"site": "S", "mean": 4.43, "tensor": [[4.39, 0, 0.14], [0, 4.6, 0], [0.15, 0, 4.31]]}, {"site": "O1", "mean": -1.77, "tensor": [[-1.51, 0, 0.9], [0, -1.24, 0], [0.91, 0, -2.56]]}, {"site": "O2", "mean": -1.77, "tensor": [[-1.22, -0.58, 0.47], [-0.55, -2.27, 0.89], [0.46, 1.03, -1.81]]}, {"site": "O3", "mean": -1.87, "tensor": [[-2.52, 0.69, -0.89], [0.76, -1.63, 0.4], [-0.88, 0.37, -1.48]]}], "infrared_active_frequencies_cm-1": [-132, 119, 129, 176, 187, 198, 237, 240, 255, 318, 338, 409, 456, 491, 524, 570, 624, 640, 995, 1045, 1095, 1114, 1115, 3683], "permittivity_that_each_adds": null, "other_optical_frequencies_cm-1": [-40, 94, 132, 153, 186, 231, 271, 345, 366, 408, 477, 543, 576, 632, 638, 1007, 1048, 1085, 1099, 1178, 3684], "highest_polar_longitudinal_frequency_cm-1": 3701}, "measured": ["Measured on FeSO4OH (phase not stated): refractive index 1.918 (at 589 nm, greatest principal value).", "Measured on FeSO4OH (phase not stated): refractive index 1.783 (at 589 nm, least principal value)."], "ground_state": {"method": "r²SCAN+U", "program": "dft", "energy_above_hull_meV_per_atom": 0, "magnetic_order": "antiferromagnetic"}, "notes_on_the_results": {"notes": ["The static permittivity is too unsure to count as a result. A vibration at Γ is imaginary, at 132i cm⁻¹, so in r²SCAN+U the crystal would distort, unless zero-point motion or heat holds it. The ions' response holds only at a minimum. Moving the atoms along the vibration at 132i cm⁻¹ would lower the space group to Cc. From the electrons and the real vibrations alone, the static permittivity would be 7.97 along b, and from 10.1 to 12.0 in the plane of a and c, with a mean of 10.0. That leaves out a polar vibration that came out imaginary or at zero, so a real crystal's value may be far higher for a field along that vibration's dipole.", "The lowest optical vibration's kinetic energy is 84% H and 14% O, and the highest one's 94% H.", "The structure's symmetry forbids piezoelectricity.", "For comparison, the crystal was relaxed again and calculated wholly in PBEsol, with a U of 3.5 eV on Fe. Its volume there is the same. Its gap on the k-mesh is then 2.10 eV. That gives a mean electronic permittivity of 4.15 and no firm static one, with the lowest vibration at 178i cm⁻¹. That relaxation, and any run in PBEsol with phonons or Berry phases, count in this record's times, but not in its values."]}, "run_times": {"this_property": ["r²SCAN+U finite-difference Γ-point phonons with their ground state (32 atoms, 48 k-points, spin-polarised): 7.2 min on 16 vCPUs (AMD EPYC).", "r²SCAN+U single point with Berry-phase polarisation, 25 runs (32 atoms, 4×4×4 k-mesh, spin-polarised): 14 to 37 s each on 16 vCPUs (AMD EPYC), summing to 13 min.", "HSE06 single point (32 atoms, 16 k-points, spin-polarised): 37 s on 16 vCPUs (AMD EPYC).", "HSE06 DFPT permittivity and Born charges with their ground state (32 atoms, 16 k-points, further k-points of its own for the field's response, spin-polarised): 6.1 min on 32 vCPUs (AMD EPYC).", "PBEsol+U single point (32 atoms, 36 k-points, spin-polarised): 19 s on 4 vCPUs (AMD EPYC).", "PBEsol+U single point (32 atoms, 120 k-points, spin-polarised): 14 s on 16 vCPUs (AMD EPYC).", "PBEsol+U relaxation (32 atoms, 36 k-points, spin-polarised, 6 steps): 15 s on 16 vCPUs (AMD EPYC).", "PBEsol+U single point with band energies, 2 runs (32 atoms, 120 k-points, spin-polarised): 20 s (bands at 32 k-points) and 29 s (bands at 76 k-points) on 16 vCPUs (AMD EPYC).", "PBEsol+U DFPT Γ-point phonons, permittivity and Born charges with their ground state (32 atoms, 48 k-points, further k-points of its own for the field's response, spin-polarised): 2.9 min on 16 vCPUs (AMD EPYC).", "Together these used 9.9 vCPU-hours."]}}